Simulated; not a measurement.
{"formula": "TlLuTe2", "space_group": "R-3m", "property": "electric field gradients and quadrupole couplings", "method": {"name": "r²SCAN+rVV10", "program": "dft", "known_error": "In our tests on 74 crystals, 83 quadrupole couplings of various elements lay typically 10% from the measured ones, and within 25% four times in five, though small ones can be far off."}, "notes": ["The gradients are for atoms at rest. Vzz is the tensor's principal value of largest size. A coupling is the size of eQVzz/h, for the isotope's tabulated quadrupole moment Q (Stone, IAEA, INDC(NDS)-0833, 2021).", "Spin–orbit coupling is left out, which can move the gradients at and beside Tl, Lu and Te. In our tests it moved some heavy elements' by next to nothing, and Bi's in Bi₂Se₃ by over half.", "We haven't compared a gradient at Tl with measurement, so the known error doesn't cover it.", "The remaining notes are on the crystal's structure and ground state.", "Without spin–orbit coupling, a narrow gap in r²SCAN+rVV10 of a compound of Sb, Te, Hg or Tl can be too wide as well as too narrow.", "With spin–orbit coupling a gap in r²SCAN+rVV10 is usually too narrow, so it needn't be nearer the real one than the gap without."], "values": {"sites": {"Tl": {"Vzz_1e21_V_per_m2": -3.83, "asymmetry": 0.0}, "Lu": {"Vzz_1e21_V_per_m2": -1.23, "asymmetry": 0.0, "Vzz_axis": "along c", "isotope": "175Lu", "quadrupole_coupling_size_MHz": 103, "highest_NQR_line_MHz": 22.2}, "Te": {"Vzz_1e21_V_per_m2": 3.44, "asymmetry": 0.0}}}, "structure": {"cell": {"a": 4.336, "c": 24.289}, "sites": [["Tl", "3a", 0, 0, 0], ["Lu", "3b", 0, 0, 0.5], ["Te", "6c", 0, 0, 0.2369]], "relaxed_in": "r²SCAN+rVV10", "starting_structure": "a calculated one from the Materials Project"}, "ground_state": {"method": "r²SCAN+rVV10", "program": "dft", "energy_above_hull_meV_per_atom": 0, "magnetic_order": "none"}, "run_times": {"this_property": ["r²SCAN+rVV10 single point with electric field gradients (4 atoms, 338 k-points): 10 s on 4 vCPUs (AMD EPYC)."]}}